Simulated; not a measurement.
{"formula": "Mg3PdCu2", "space_group": "P4/mmm", "property": "relaxed structure and formation energy", "method": {"name": "r²SCAN", "program": "dft", "known_error": "On alloys and other crystals with few anions or none in our tests, it missed measured formation enthalpies by 0.05 eV per atom and volumes by 1.5% on average. Its competing phases and elements may have used any of our builds. Put on one zero, their energies agreed within 0.13 meV per atom in nine of ten, but about one magnetic run in fifty ended in another state."}, "notes": ["A learned potential took the relaxation's first steps, and DFT finished it. No distortion of lower symmetry was looked for, except any that an order of spins or orbitals brings, so the crystal may be unstable against one.", "The hull is built from a list of measured and predicted phases of these elements, in the same method. Most of those were relaxed by a learned potential and then loosely by DFT, which in a few left the potential's cell as it was.", "In our tests the cohesive energies of 22 transition metals missed by 0.4 eV per atom on average, and a compound carries its elements' errors in proportion.", "The states at the Fermi level are averaged over about 0.1 eV.", "A label such as Mg1 counts that element's sites, in the structure's order.", "The formation energy is relative to hcp Mg, fcc Pd (ferromagnetic in r²SCAN, unlike the real metal; the moments lower that metal by about 10 meV per Pd atom) and fcc Cu.", "Our list of phases has no other structure of this formula, so none was compared."], "structure": {"cell": {"a": 3.126, "c": 9.454}, "sites": [["Mg", "1a", 0, 0, 0], ["Mg", "2g", 0, 0, 0.3321], ["Pd", "1d", 0.5, 0.5, 0.5], ["Cu", "2h", 0.5, 0.5, 0.1654]], "relaxed_in": "r²SCAN", "before_relaxation": {"source": "a calculated one from the Alexandria database", "space_group": "P4/mmm", "cell": {"a": 3.196, "c": 9.319}, "sites": [["Mg", "1a", 0, 0, 0], ["Mg", "2g", 0, 0, 0.3323], ["Pd", "1d", 0.5, 0.5, 0.5], ["Cu", "2h", 0.5, 0.5, 0.1642]]}}, "values": {"formation_energy_eV_per_atom": -0.279, "energy_above_hull_meV_per_atom": 48, "cohesive_energy_eV_per_atom": 3.12, "band_gap_eV": 0.0, "states_at_fermi_level_per_eV_per_atom": 0.32, "unenhanced_sommerfeld_coefficient_mJ_per_K2_per_mol_of_atoms": 0.76, "density_g_per_cm3": 5.51, "volume_Å3_per_atom": 15.4, "magnetic_order": "none", "dimensions_of_bonding": 3, "is_polar": false, "nearest_neighbours_Å": {"Mg–Cu": 2.71, "Mg–Pd": 2.72}, "neighbours": {"Mg1": "8 Cu at 2.71 Å and 6 Mg (4 at 3.13 and 2 at 3.14 Å)", "Mg2": "4 Cu at 2.71 Å, 4 Pd at 2.72 Å and 6 Mg (4 at 3.13, 1 at 3.14 and 1 at 3.17 Å)", "Pd": "8 Mg at 2.72 Å, 4 Pd at 3.13 Å and 2 Cu at 3.16 Å", "Cu": "8 Mg at 2.71 Å, 5 Cu at 3.13 Å and 1 Pd at 3.16 Å"}, "lowest_mixture_of_other_formulas": [{"formula": "MgCu2", "space_group": "Fd-3m", "share_of_atoms": 0.5, "formation_energy_eV_per_atom": -0.126, "structure_is_from": "the Materials Project"}, {"formula": "Mg2Pd", "space_group": "Fd-3m", "share_of_atoms": 0.5, "formation_energy_eV_per_atom": -0.528, "structure_is_from": "the Materials Project"}], "energy_above_that_mixture_meV_per_atom": 48}, "notes_on_the_results": {"notes": ["No lower state came from starting with parallel or opposed spins."]}, "run_times": {"relaxation_and_ground_state": ["The learned potential PET-MAD, first guess at the structure, which DFT may not use (6 atoms): 12 s on 4 vCPUs (AMD EPYC).", "r²SCAN single point, 12 runs: from 6 s (6 atoms, 384 k-points, light settings) to 22 s (12 atoms, 200 k-points, spin-polarised, light settings) on 4 vCPUs (AMD EPYC), summing to 2.2 min.", "r²SCAN relaxation (6 atoms, 392 k-points, 5 steps): 16 s on 4 vCPUs (AMD EPYC).", "r²SCAN relaxation (6 atoms, 968 k-points, 5 steps): 9 s on 16 vCPUs (AMD EPYC).", "r²SCAN single point with band energies (6 atoms, 486 k-points, bands at 234 k-points): 16 s on 4 vCPUs (AMD EPYC).", "Together these used 14 vCPU-minutes."]}}